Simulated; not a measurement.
{"formula": "Ti2PdBi", "space_group": "P-3m1", "property": "magnetic ordering temperature, exchange couplings and magnons", "method": {"name": "r²SCAN linear response, with a classical Monte Carlo", "program": "The DFT code and UppASD 6.0.2"}, "notes": ["The spins are turned slightly, with all the electrons free to relax, and the energy is mapped on E = −Σ J e·e over pairs of unit vectors, so a positive J favours parallel spins.", "The Curie–Weiss temperature is much rougher than an ordering temperature, and can have the wrong sign where couplings compete.", "A coupling's neighbours are the number of such pairs that an atom of its first site has, on average.", "An element's sites are numbered as they come in the structure.", "The values leave out spin–orbit coupling.", "The remaining notes are on the crystal's structure and ground state.", "r²SCAN+rVV10 can give a metal moments that are too large, or that the real one lacks, and can choose the wrong order."], "caution": "Some of these results are doubtful; see the notes after them.", "structure": {"cell": {"a": 4.467, "c": 9.667}, "sites": [["Ti", "2c", 0, 0, 0.1525], ["Ti", "2d", "1/3", "2/3", 0.046], ["Pd", "2d", "1/3", "2/3", 0.7779], ["Bi", "2d", "1/3", "2/3", 0.3532]], "relaxed_in": "r²SCAN+rVV10", "starting_structure": "a calculated one from the Alexandria database"}, "values": {"neel_temperature_K": 140, "mean_field_temperature_K": 314, "curie_weiss_temperature_K": 298, "model_keeps_the_order": true, "magnon_bandwidth_meV": 294, "mean_spins_with_what_they_induce_μB": {"Ti2": 1.15}, "chief_couplings": [{"pair": "Ti2–Ti2", "distance_Å": 2.73, "neighbours": 3, "spins": "parallel", "J_meV": 20.5}, {"pair": "Ti2–Ti2", "distance_Å": 4.47, "neighbours": 6, "spins": "parallel", "J_meV": 10.4}, {"pair": "Ti2–Ti2", "distance_Å": 5.23, "neighbours": 3, "spins": "parallel", "J_meV": -11.7}, {"pair": "Ti2–Ti2", "distance_Å": 7.74, "neighbours": 6, "spins": "parallel", "J_meV": -1.2}, {"pair": "Ti2–Ti2", "distance_Å": 8.93, "neighbours": 6, "spins": "parallel", "J_meV": -2.4}, {"pair": "Ti2–Ti2", "distance_Å": 9.34, "neighbours": 6, "spins": "parallel", "J_meV": 2.5}, {"pair": "Ti2–Ti2", "distance_Å": 10.65, "neighbours": 12, "spins": "opposed", "J_meV": -0.15}, {"pair": "Ti2–Ti2", "distance_Å": 11.28, "neighbours": 6, "spins": "parallel", "J_meV": 1.4}]}, "ground_state": {"method": "r²SCAN+rVV10", "program": "dft", "energy_above_hull_meV_per_atom": 69, "magnetic_order": "antiferromagnetic", "kind_of_order_is_decided_in_this_method": false}, "notes_on_the_results": {"notes": ["In this calculation it is a metal. The moment on Ti1 (0.12 μB) counts as induced, and not as a spin. Induced moments are by Hirshfeld's partitioning.", "All of one atom's couplings add up to: Ti2 +81.1 meV. In such a sum each counts as positive where it favours this order. The model fades them out between 12 and 24 Å, and each sum is of the faded ones, though the chief couplings are given whole. In the model, parallel spins lie 2.0 meV per spin above this order, with the structure held.", "In the model this order is stable against every small turn, so no spiral, canting or other order lies lower.", "Moments this small change their size as they turn, which the model leaves out, so the temperatures may be wrong by a factor of two or more. Couplings that oppose this order cancel 50% of those that favour it. The Monte Carlo's figure is sensitive to errors in that share.", "The magnons are from linear spin-wave theory without anisotropy, and long waves travel at 4.8 km/s. But the long waves depend too much on distant couplings for that to be given as a value. The higher magnons would be broadened by the electrons' spin flips. The model holds these small moments at a fixed size, so its magnons may be far off.", "The response is on a k-mesh of 288 points, with a smearing of 0.1 eV.", "A metal's distant couplings converge slowly. In our test on 142 metals of up to 16 atoms, by the force theorem, a k-mesh 1.5 times as fine, with the couplings faded out by 36 Å, changed the mean-field temperature by a median 1%. It changed those stiffnesses and magnon speeds that we would give as values by a median 3%, and one in ten by over 14%, and it reversed the order's stability against small turns in 9 of the metals.", "The remaining notes are on the crystal's structure and ground state.", "The magnetic order is undecided, since the lowest states are too close to rank with confidence."]}, "run_times": {"this_property": ["r²SCAN single point (16 atoms, 72 k-points, spin-polarised, light settings): 17 s on 4 vCPUs (Intel Xeon).", "r²SCAN single point with exchange couplings (16 atoms, 288 k-points, spin-polarised): 14 min on 16 vCPUs (Intel Xeon).", "UppASD, classical Heisenberg Monte Carlo temperature scan with the model's ground state and spin waves (4 spins and 1,400 couplings per cell, supercells of some thousands of spins): 7.2 min on 2 vCPUs (AMD EPYC).", "Together these used 4.0 vCPU-hours."]}}